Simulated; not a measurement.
{"formula": "K2In2Sb2O", "space_group": "C2/m", "property": "spin–orbit splittings at the band edges", "method": {"name": "r²SCAN with spin–orbit coupling", "program": "dft", "known_error": "In our tests on 11 semiconductors with no atom heavier than tellurium, r²SCAN's split-off energies were typically 5% under the measured ones (in Carrier and Wei, arXiv:cond-mat/0403409), while its gaps are usually too narrow, and its spin splittings have had only one test against measurement (Sakano et al., arXiv:1205.3005)."}, "notes": ["The bands, and so the gap, were made self-consistent with spin–orbit coupling, with no atom moved.", "The crystal has an inversion, which with time reversal keeps every level twofold, so no band's spins are split.", "Coordinates of k are in the reciprocal axes of the conventional cell.", "The remaining notes are on the crystal's structure and ground state.", "The gap of an oxide of Zn, Cd, In or tetravalent Sn in r²SCAN+rVV10 is often half the real one."], "structure": {"cell": {"a": 13.295, "b": 4.472, "c": 7.849, "beta": 120.81}, "sites": [["K", "4i", 0.4587, 0, 0.7231], ["In", "4i", 0.1747, 0, 0.0717], ["Sb", "4i", 0.1871, 0, 0.7089], ["O", "2a", 0, 0, 0]], "relaxed_in": "r²SCAN+rVV10", "starting_structure": "a calculated one from the Alexandria database"}, "values": {"r²SCAN_gap_without_the_coupling_eV": 0.8, "r²SCAN_gap_with_the_coupling_eV": 0.74, "valence_top_at": "Γ", "conduction_bottom_at": "near k = (0.72, 0, 0.28)", "valence_spin_splitting_meV": 0, "valence_spin_splitting_coefficient_α_eV_Å": 0, "conduction_spin_splitting_meV": 0, "conduction_spin_splitting_coefficient_α_eV_Å": 0}, "ground_state": {"method": "r²SCAN+rVV10", "program": "dft", "energy_above_hull_meV_per_atom": 52, "magnetic_order": "none"}, "notes_on_the_results": {"notes": ["Without the coupling, neither edge is a threefold level that lies clear of the other bands, so no split-off energy is given."]}, "run_times": {"this_property": ["r²SCAN single point, 2 runs (7 atoms): 6 s (45 k-points) and 14 s (200 k-points) on 4 vCPUs (Intel Xeon).", "r²SCAN single point with band energies (7 atoms, 120 k-points, bands at 164 k-points): 11 s on 16 vCPUs (Intel Xeon).", "r²SCAN single point with band energies, 2 runs (7 atoms, 120 k-points): 12 s (bands at 33 k-points) and 16 s (bands at 22 k-points) on 4 vCPUs (Intel Xeon).", "r²SCAN+SOC single point with band energies (7 atoms, 72 k-points, with a search for the band edges over many further k-points): 12 s on 16 vCPUs (Intel Xeon).", "Together these used 9.3 vCPU-minutes."]}}